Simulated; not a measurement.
{"material": "amorphous SiO₂/largely crystalline HfO₂ with an oxide layer of Zr, at 10.9×10¹⁴ cations/cm²", "family": "thinner and thicker dipole layers between amorphous silica and largely crystalline hafnia", "design": {"dopant": "Zr", "codopant": null, "share": 50, "cations": 12}, "added_cations_1e14_per_cm2": {"Zr": 10.88}, "method": "Learned potentials made this structure. NEP89 quenched the two films, and PET-MAD relaxed them, and then, with every mass set to 25 u, melted the middle of the stack at 5000 K, held it at 3200 K for 4.5 ps, cooled it to 1400 K in 9 ps and then to 100 K, and relaxed it. r²SCAN at 500 eV (PAW, Γ point, dipole correction) then relaxed it for up to 12 steps, towards 0.12 eV/Å. Atoms tagged 0 stayed where the potentials put them, and those tagged 2 moved as one body. The undoped stacks' and crystalline oxides' values were calculated beforehand in the DFT code, with the same PAW files. A threshold shift is the vacuum step of a blank, which is the same stack with a layer of HfO₂, less this stack's. The blank's layer has as many cations as this one. What HSE06 adds to the blank is taken from a blank with eight. No cell was tested for whether bonds still join the silica to the hafnia.", "check_against_measurements": "At this dose the method failed its check. With La, Al and Y, mean shifts from the blank were 0.37 V off, where predicting no shift gives 0.29, though the three came out in the measured order. From the stack with no layer, which wasn't the check's zero, they were 0.20 V off. The measured values were interpolated or scaled from other doses, and the other elements and quantities are unchecked at this one. No measured shift was compared for Zr.", "limits": "There is no silicon channel, gate metal or fixed charge, and the layer was put at the interface by hand. The potentials have no explicit long-range electrostatics. PET-MAD's energies favour large dipoles more than r²SCAN's do, so it probably exaggerates differences between layers. The slab's free faces can set its gap. The melt's height is fixed by an assumed volume for each oxide, which the added thickness mostly repeats.", "note": "This is one small glass. Its step scatters from glass to glass by 0.6 to 1.2 V, depending on the layer, so only the mean of many is a prediction. A state's shares are as the DFT code divides it among the atoms, and another division would give other shares.", "zero_of_the_shifts": "The blank only adds HfO₂ to HfO₂, which should shift nothing, yet its vacuum step lies 0.41 ± 0.05 V from that of the stack with no layer, for an unknown cause. So the zero of these shifts is unsure by about that much, and those from the blank were mostly more negative than the measured ones. This layer's mean shift is negative from the blank and positive from the stack with no layer, so the calculation doesn't show which way it moves a threshold.", "threshold_shift_of_all_cells_V": {"mean": -0.118, "standard_error": 0.066, "cells": 128, "mean_from_the_stack_with_no_layer": 0.292}, "r2SCAN": {"vacuum_step_hafnia_less_silica_eV": -2.605, "slab_gap_eV": 3.025, "highest_filled_state_shares": {"O": 0.92, "Si": 0.08, "Hf": 0.0, "Zr": 0.0}, "lowest_empty_state_shares": {"O": 0.33, "Si": 0.0, "Hf": 0.07, "Zr": 0.6}, "threshold_shift_V": 1.594, "largest_force_left_eV_per_angstrom": 0.085, "dopants": {"Zr": {"effective_coordination_number": 5.47, "oxygen_bond_angstrom": 2.092, "share_of_its_oxygens_on_Si": 0.34, "share_of_its_oxygens_on_Hf": 0.57}}, "Si_O_Si_bridges": 39, "oxygens_on_one_Si": 17, "O_O_bonds": 0}, "structure_from_the_learned_potentials": {"cell_angstrom": [10.5, 10.5, 30.0], "elements": "O O Si O O O O O O Si Si O Si Si Si O O O Si O O O Si O O O Si Si O O Si O O O Si O Si O O Si O O O O O Si O Si O Si Si O O Si Si Si O O O O O Si O O O O Si Si O O O O Hf O O Hf Hf O O Hf O O O Hf O O O O O O O O O Hf O O O Hf Hf O O Hf O Hf O O Hf O Hf O Hf O O O Hf O Hf Hf O O O O O Hf Hf O Hf Hf Hf Hf O O O O O O Hf O O O O Hf O O O O O O O Zr O O Zr Zr O O O Zr O O O Zr Zr O O Zr O O O O O Zr O O O O Zr Zr Zr Zr", "tags": "011110111000001011111011111000010110111000100010011000110110111011010101211221211111222112112222112221111222212121111222221121121111112211222222111111111111111111111111111111111111", "positions_angstrom": [[4.499, 5.243, 7.883], [2.062, 2.566, 9.527], [2.046, 1.947, 17.416], [0.126, 0.123, 13.744], [6.972, 6.324, 15.132], [5.368, 9.921, 7.712], [9.14, 2.475, 15.048], [7.783, 8.273, 8.498], [5.771, 7.202, 12.826], [0.792, 3.009, 8.533], [7.914, 2.068, 6.259], [8.447, 5.785, 8.392], [2.76, 0.124, 5.518], [0.438, 2.083, 5.748], [7.64, 6.844, 9.326], [2.792, 8.955, 5.105], [8.153, 5.88, 13.04], [8.589, 7.019, 10.624], [6.593, 5.989, 13.521], [9.678, 9.366, 6.718], [10.248, 8.585, 9.309], [0.823, 3.657, 5.364], [3.287, 9.602, 11.072], [5.863, 1.25, 9.706], [5.83, 9.173, 14.454], [9.704, 0.761, 11.083], [2.269, 2.113, 11.095], [3.788, 9.513, 7.906], [1.086, 4.467, 7.814], [6.609, 2.054, 5.254], [2.963, 7.455, 5.936], [3.502, 5.94, 10.176], [4.731, 3.863, 5.628], [5.451, 3.93, 10.08], [4.868, 5.34, 9.473], [4.02, 1.155, 5.1], [2.346, 6.593, 11.146], [0.341, 4.936, 19.464], [9.255, 9.928, 17.023], [8.201, 5.135, 6.935], [9.337, 1.757, 5.506], [6.716, 5.608, 6.366], [7.826, 2.703, 10.358], [8.079, 3.522, 6.963], [2.84, 0.066, 7.138], [6.01, 0.874, 8.128], [6.111, 6.433, 9.62], [5.057, 2.26, 5.786], [9.622, 5.495, 6.165], [9.325, 2.376, 10.932], [6.244, 2.573, 10.622], [3.342, 8.028, 7.413], [1.396, 0.926, 5.058], [5.08, 5.308, 6.354], [10.054, 7.728, 10.698], [4.856, 8.438, 13.388], [7.493, 1.018, 7.449], [2.433, 0.469, 11.275], [4.491, 9.488, 12.184], [1.676, 6.366, 5.953], [9.064, 2.804, 12.545], [9.635, 10.318, 12.422], [10.079, 3.016, 9.61], [4.261, 6.503, 5.555], [3.664, 9.566, 9.513], [5.746, 4.653, 13.392], [0.707, 5.04, 6.302], [9.246, 8.831, 8.065], [0.707, 1.94, 7.33], [3.55, 2.786, 11.818], [5.08, 1.998, 7.399], [6.102, 2.277, 12.238], [9.018, 4.805, 23.403], [5.508, 10.401, 21.3], [0.267, 2.743, 20.656], [3.766, 2.218, 24.508], [7.266, 2.219, 24.51], [3.781, 5.062, 15.267], [5.515, 6.167, 24.883], [1.884, 8.581, 18.671], [2.034, 10.489, 21.296], [5.59, 7.372, 20.337], [0.114, 7.227, 18.529], [8.984, 8.81, 18.825], [0.262, 8.941, 23.127], [9.019, 3.363, 24.932], [3.766, 8.941, 23.124], [1.903, 7.507, 20.678], [9.074, 1.376, 19.302], [3.77, 6.219, 22.924], [7.479, 5.103, 19.13], [9.107, 5.803, 16.486], [7.26, 8.94, 23.125], [9.01, 10.053, 23.41], [7.264, 6.221, 22.924], [9.011, 0.919, 24.882], [2.073, 5.03, 21.31], [0.179, 6.461, 20.777], [5.514, 10.057, 23.413], [7.27, 3.69, 23.116], [2.015, 3.36, 24.926], [0.223, 0.718, 20.691], [7.196, 9.614, 19.356], [5.54, 3.508, 19.539], [8.871, 7.491, 20.502], [0.266, 6.221, 22.923], [5.518, 4.807, 23.401], [5.515, 0.922, 24.889], [0.263, 7.464, 24.513], [8.982, 10.348, 21.325], [3.764, 7.465, 24.513], [5.394, 1.483, 19.152], [9.01, 8.609, 24.937], [5.544, 4.946, 21.195], [9.053, 3.464, 19.704], [0.281, 9.629, 19.404], [7.245, 6.23, 20.837], [0.264, 2.218, 24.507], [2.014, 6.165, 24.879], [3.768, 3.689, 23.114], [2.014, 0.918, 24.88], [0.262, 0.97, 22.923], [7.583, 7.77, 17.632], [7.256, 0.736, 20.614], [7.261, 7.465, 24.514], [7.418, 0.676, 15.663], [0.28, 5.303, 17.473], [2.014, 10.052, 23.408], [3.812, 0.705, 20.57], [3.669, 6.352, 20.691], [5.667, 9.913, 17.124], [9.0, 4.993, 21.28], [3.787, 2.73, 20.58], [3.455, 7.216, 18.701], [3.772, 0.97, 22.926], [2.014, 8.608, 24.936], [5.595, 1.438, 16.815], [1.92, 3.641, 17.71], [7.262, 0.971, 22.926], [0.266, 3.69, 23.112], [5.511, 8.612, 24.942], [2.018, 4.804, 23.401], [9.014, 6.167, 24.881], [5.517, 3.365, 24.928], [5.493, 4.305, 17.569], [3.561, 1.688, 16.938], [2.506, 8.2, 11.336], [2.47, 5.772, 12.539], [0.66, 7.581, 14.594], [7.499, 1.847, 13.746], [3.674, 9.653, 19.18], [8.887, 8.4, 14.957], [7.213, 9.171, 15.809], [4.272, 3.275, 13.625], [1.959, 1.485, 19.055], [0.344, 4.94, 14.413], [0.936, 2.603, 11.917], [2.036, 3.518, 19.857], [1.623, 9.122, 16.812], [0.746, 1.43, 16.595], [5.536, 2.179, 14.86], [7.036, 5.795, 17.118], [3.787, 5.525, 17.246], [3.7, 4.839, 19.298], [7.24, 2.793, 20.496], [9.353, 6.406, 14.518], [2.352, 2.892, 14.288], [5.32, 6.924, 17.205], [7.219, 2.382, 17.551], [9.964, 8.778, 11.949], [3.553, 7.846, 14.166], [2.321, 6.292, 14.442], [1.884, 6.137, 16.657], [9.635, 3.531, 17.768], [8.138, 0.121, 13.035], [0.727, 6.592, 10.763], [5.335, 8.554, 18.601], [0.206, 9.396, 15.437], [9.009, 1.659, 16.927], [0.438, 2.922, 13.864]]}, "structure_after_r2SCAN": {"cell_angstrom": [10.5, 10.5, 30.0], "elements": "O O Si O O O O O O Si Si O Si Si Si O O O Si O O O Si O O O Si Si O O Si O O O Si O Si O O Si O O O O O Si O Si O Si Si O O Si Si Si O O O O O Si O O O O Si Si O O O O Hf O O Hf Hf O O Hf O O O Hf O O O O O O O O O Hf O O O Hf Hf O O Hf O Hf O O Hf O Hf O Hf O O O Hf O Hf Hf O O O O O Hf Hf O Hf Hf Hf Hf O O O O O O Hf O O O O Hf O O O O O O O Zr O O Zr Zr O O O Zr O O O Zr Zr O O Zr O O O O O Zr O O O O Zr Zr Zr Zr", "tags": "011110111000001011111011111000010110111000100010011000110110111011010101211221211111222112112222112221111222212121111222221121121111112211222222111111111111111111111111111111111111", "positions_angstrom": [[4.499, 5.243, 7.883], [2.036, 2.538, 9.5], [2.104, 2.191, 16.879], [0.121, 0.366, 13.446], [7.027, 6.292, 14.709], [5.368, 9.921, 7.712], [9.071, 2.719, 14.784], [7.712, 8.253, 8.167], [5.956, 7.408, 12.467], [0.792, 3.009, 8.533], [7.914, 2.068, 6.259], [8.447, 5.785, 8.392], [2.76, 0.124, 5.518], [0.438, 2.083, 5.748], [7.614, 6.94, 9.163], [2.792, 8.955, 5.105], [8.226, 5.905, 12.647], [8.548, 7.318, 10.428], [6.656, 6.086, 13.087], [9.527, 9.401, 6.34], [10.128, 8.83, 8.98], [0.823, 3.657, 5.364], [3.237, 9.669, 11.027], [5.819, 1.27, 9.691], [5.924, 9.297, 14.189], [9.624, 0.942, 10.805], [2.261, 2.128, 11.057], [3.788, 9.513, 7.906], [1.086, 4.467, 7.814], [6.609, 2.054, 5.254], [2.963, 7.455, 5.936], [3.497, 6.104, 10.101], [4.731, 3.863, 5.628], [5.361, 4.024, 10.029], [4.852, 5.451, 9.434], [4.02, 1.155, 5.1], [2.248, 6.724, 10.949], [0.415, 5.148, 18.894], [9.332, 10.077, 16.565], [8.201, 5.135, 6.935], [9.337, 1.757, 5.506], [6.716, 5.608, 6.366], [7.717, 2.871, 10.11], [8.079, 3.522, 6.963], [2.84, 0.066, 7.138], [6.01, 0.874, 8.128], [6.106, 6.521, 9.552], [5.057, 2.26, 5.786], [9.622, 5.495, 6.165], [9.177, 2.535, 10.723], [6.16, 2.672, 10.483], [3.342, 8.028, 7.413], [1.396, 0.926, 5.058], [5.08, 5.308, 6.354], [10.023, 7.988, 10.378], [4.991, 8.549, 13.117], [7.493, 1.018, 7.449], [2.349, 0.494, 11.267], [4.533, 9.638, 12.009], [1.676, 6.366, 5.953], [9.009, 2.936, 12.32], [9.612, 10.511, 12.135], [10.067, 3.208, 9.558], [4.261, 6.503, 5.555], [3.59, 9.588, 9.484], [5.666, 4.868, 12.897], [0.707, 5.04, 6.302], [9.122, 8.922, 7.712], [0.707, 1.94, 7.33], [3.583, 2.794, 11.682], [5.08, 1.998, 7.399], [6.097, 2.382, 12.089], [9.05, 5.044, 22.91], [5.542, 10.6, 20.818], [0.301, 2.979, 20.187], [3.799, 2.457, 24.015], [7.299, 2.458, 24.017], [3.801, 5.171, 14.897], [5.548, 6.406, 24.39], [1.913, 8.747, 18.162], [2.069, 10.733, 20.812], [5.641, 7.595, 19.92], [0.148, 7.473, 18.085], [9.065, 8.999, 18.412], [0.295, 9.18, 22.634], [9.051, 3.601, 24.439], [3.798, 9.179, 22.631], [1.946, 7.722, 20.194], [9.141, 1.584, 18.841], [3.802, 6.458, 22.431], [7.501, 5.287, 18.699], [9.097, 6.081, 16.176], [7.293, 9.178, 22.632], [9.043, 10.292, 22.917], [7.296, 6.459, 22.431], [9.044, 1.158, 24.389], [2.073, 5.255, 20.819], [0.242, 6.638, 20.24], [5.546, 10.296, 22.92], [7.303, 3.929, 22.623], [2.048, 3.599, 24.433], [0.267, 0.954, 20.196], [7.265, 9.846, 18.882], [5.594, 3.727, 19.114], [8.91, 7.694, 20.053], [0.299, 6.46, 22.43], [5.551, 5.046, 22.908], [5.547, 1.161, 24.396], [0.295, 7.703, 24.02], [9.03, 10.556, 20.829], [3.797, 7.704, 24.02], [5.443, 1.683, 18.728], [9.043, 8.847, 24.444], [5.587, 5.157, 20.73], [9.088, 3.692, 19.223], [0.358, 9.866, 18.908], [7.292, 6.463, 20.365], [0.297, 2.456, 24.014], [2.046, 6.404, 24.386], [3.801, 3.928, 22.621], [2.047, 1.157, 24.387], [0.295, 1.209, 22.43], [7.602, 7.986, 17.224], [7.293, 0.945, 20.139], [7.293, 7.703, 24.021], [7.439, 0.879, 15.41], [0.353, 5.411, 16.835], [2.046, 10.291, 22.915], [3.85, 0.905, 20.088], [3.7, 6.586, 20.229], [5.677, 10.1, 16.731], [9.061, 5.206, 20.785], [3.786, 2.928, 20.076], [3.553, 7.454, 18.276], [3.804, 1.209, 22.432], [2.046, 8.846, 24.442], [5.657, 1.634, 16.512], [2.037, 3.877, 17.173], [7.294, 1.209, 22.433], [0.299, 3.929, 22.619], [5.544, 8.85, 24.449], [2.05, 5.043, 22.908], [9.047, 6.406, 24.388], [5.549, 3.603, 24.434], [5.517, 4.46, 17.165], [3.62, 1.825, 16.516], [2.485, 8.275, 11.381], [2.175, 5.803, 12.287], [0.658, 7.666, 14.179], [7.518, 2.003, 13.508], [3.682, 9.875, 18.712], [8.886, 8.458, 14.566], [7.324, 9.369, 15.497], [4.311, 3.446, 13.421], [1.895, 1.745, 18.506], [0.387, 4.998, 14.601], [0.991, 2.653, 11.922], [2.048, 3.74, 19.34], [1.664, 9.363, 16.32], [0.796, 1.75, 15.996], [5.654, 2.485, 14.637], [7.075, 5.968, 16.709], [3.844, 5.72, 16.85], [3.727, 5.068, 18.866], [7.296, 2.994, 20.054], [9.357, 6.482, 14.163], [2.439, 3.017, 14.181], [5.382, 7.098, 16.763], [7.292, 2.616, 17.256], [10.036, 9.006, 11.659], [3.719, 7.877, 13.879], [2.37, 6.46, 14.133], [2.004, 6.477, 16.325], [9.712, 3.703, 17.311], [8.145, 0.229, 12.821], [0.706, 6.859, 10.379], [5.361, 8.75, 18.159], [0.224, 9.49, 14.991], [9.027, 1.826, 16.59], [0.535, 2.874, 13.826]]}, "run_times": ["melt and quench of 2 cells with the learned potential PET-MAD, 64 runs (180 atoms): 3,702 to 5,894 s each on 4 vCPUs (AMD EPYC, Intel Xeon).", "r²SCAN relaxation, 128 runs (180 atoms): 91 to 1,520 s each on 16 vCPUs (AMD EPYC, Intel Xeon).", "HSE06 single point, 4 runs (180 atoms): 464 to 622 s each on 16 vCPUs (AMD EPYC)."]}